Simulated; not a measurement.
{"formula": "K7SrBi2B15O30", "space_group": "R32", "property": "effective masses", "method": {"name": "r²SCAN without spin–orbit coupling or phonons, as the bare bands' conductivity masses, averaged over each edge's carriers at 300 K", "program": "The DFT code and BoltzTraP2 26.3.1", "known_error": "Without spin–orbit coupling, masses in compounds of Tl, Pb, Bi, Po or At can be far off, and in our tests on two lead chalcogenides were about four times the measured ones or more."}, "notes": ["A carrier's mass is the harmonic mean over directions.", "The distance to the next band is the least at one k-point, among the states within 0.1 eV of the edge.", "Spin–orbit coupling on its heavy atoms can change the masses markedly.", "Coordinates of k are in the reciprocal axes of the conventional cell.", "The remaining notes are on the crystal's structure and ground state.", "With spin–orbit coupling a gap in r²SCAN is usually too narrow, so it needn't be nearer the real one than the gap without."], "caution": "Some of these results are doubtful; see the notes after them.", "values": {"electron_mass_mₑ": 0.87, "electron_masses_by_direction_mₑ": {"in the ab plane": 0.89, "along c": 0.84}, "electron_density_of_states_mass_mₑ": 0.84, "effective_density_of_conduction_states_at_300_K_per_cm3": 1.9e+19, "conduction_bottom_at": "Γ", "distance_to_the_next_conduction_band_eV": 0.71, "hole_mass_mₑ": 1.5, "hole_masses_by_direction_mₑ": {"in the ab plane": 1.5, "along c": 1.7}, "hole_density_of_states_mass_mₑ": 1.6, "effective_density_of_valence_states_at_300_K_per_cm3": 5.3e+19, "valence_top_at": "zone-boundary point k = (0, 1, 0.5)", "distance_to_the_next_valence_band_eV": 0.03}, "structure": {"cell": {"a": 13.381, "c": 15.277}, "sites": [["K", "3a", 0, 0, 0], ["K", "9d", 0.5103, 0, 0], ["K", "9e", 0.5272, 0, 0.5], ["Sr", "3b", 0, 0, 0.5], ["Bi", "6c", 0, 0, 0.2659], ["B", "9d", 0.2496, 0, 0], ["B", "18f", 0.0831, 0.5229, 0.2828], ["B", "18f", 0.0966, 0.5332, 0.8008], ["O", "18f", 0.0104, 0.1897, 0.0776], ["O", "18f", 0.0199, 0.5202, 0.2092], ["O", "18f", 0.0316, 0.4359, 0.344], ["O", "18f", 0.0553, 0.9129, 0.6243], ["O", "18f", 0.0575, 0.8797, 0.1973]], "relaxed_in": "r²SCAN", "starting_structure": "a measured one from the Crystallography Open Database"}, "ground_state": {"method": "r²SCAN", "program": "dft", "energy_above_hull_meV_per_atom": 11, "magnetic_order": "none"}, "notes_on_the_results": {"notes": ["With spin–orbit coupling the conduction bottom is at the zone-boundary point k = (0, 1, 0.5), so the electrons' masses may differ from these.", "The remaining notes are on the crystal's structure and ground state.", "The ground state's band edges weren't searched for again with spin–orbit coupling, so its gap with that may be too wide.", "Without spin–orbit coupling, a wide gap in r²SCAN of an oxide of Bi is typically within about 10% of the measured edge of absorption."]}, "run_times": {"this_property": ["r²SCAN single point with band energies, 5 runs (55 atoms, 3×3×3 k-mesh): from 22 s (bands at 14 k-points) to 2.8 min (bands at 320 k-points) on 16 vCPUs (AMD EPYC), summing to 7.9 min.", "BoltzTraP2, band interpolation and Boltzmann transport (55 atoms, 4 bands, 122 irreducible k-points): 2 s on 4 vCPUs (AMD EPYC).", "Together these used 2.1 vCPU-hours."]}}